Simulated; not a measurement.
{"formula": "NiScInTe3", "space_group": "Cmcm", "property": "Bader charges", "method": {"name": "r²SCAN+rVV10, with Bader's analysis of the density", "program": "our DFT code", "known_error": "In our tests on over 100 crystals, our DFT code's and VASP's mean charges of an element differed by 0.01 e in the median, and by about 0.3 e at most, in perchlorates, where our DFT code's match a calculation with all the electrons."}, "notes": ["Sites are numbered by element in the order of the structure's list, and are given only where an element's atoms differ by 0.05 e or more.", "A Bader charge is not an oxidation state: in a salt it's usually smaller, and in an alloy it also counts how the atoms share the space.", "Our own script averages the atoms' charges, and gives any maximum of the density on a bond between two like atoms of a non-metal or metalloid to those atoms.", "Electrons between the atoms, as in an electride, count as an atom's unless the density has a maximum there.", "The values leave out spin–orbit coupling."], "caution": "The crystal's structure or ground state is in some doubt; see the notes after the results.", "structure": {"cell": {"a": 3.971, "b": 14.691, "c": 10.608}, "sites": [["Ni", "4c", 0, 0.4748, 0.25], ["Sc", "4a", 0, 0, 0], ["In", "4c", 0, 0.7565, 0.25], ["Te", "4c", 0, 0.0805, 0.25], ["Te", "8f", 0, 0.3637, 0.0667]], "relaxed_in": "r²SCAN+rVV10", "starting_structure": "a calculated one from the Open Quantum Materials Database"}, "values": {"mean_charges_e": {"Ni": 0.02, "Sc": 1.62, "In": 0.67, "Te": -0.77}, "charges_of_unlike_sites_e": {"Te1": -0.67, "Te2": -0.82}, "mean_basin_volumes_Å3": {"Ni": 15.0, "Sc": 11.5, "In": 24.1, "Te": 34.7}}, "ground_state": {"method": "r²SCAN+rVV10", "program": "our DFT code", "energy_above_hull_meV_per_atom": 114, "magnetic_order": "antiferromagnetic"}, "notes_on_the_results": {"notes": ["The remaining notes are on the crystal's structure and ground state.", "DFT often gives a metal weak moments that the real one lacks, so this one's may not be real.", "In its magnetic order, a distortion strains the crystal by up to 0.4% and shifts atoms by up to 0.10 Å, which is averaged out in the structure that is given."]}, "run_times": {"this_property": ["Our DFT code, r²SCAN+rVV10 single point with Bader charges (24 atoms, 160 k-points, spin-polarised): 3.6 min on 16 vCPUs (Intel Xeon)."]}}